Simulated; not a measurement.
{"formula": "C16H22F4I2N2", "space_group": "P-1", "property": "electric field gradients and quadrupole couplings", "method": {"name": "r²SCAN+rVV10", "program": "dft", "known_error": "In our tests on 74 crystals, 83 quadrupole couplings of various elements lay typically 10% from the measured ones, and within 25% four times in five, though small ones can be far off."}, "notes": ["The gradients are for atoms at rest. Vzz is the tensor's principal value of largest size. A coupling is the size of eQVzz/h, for the isotope's tabulated quadrupole moment Q (Stone, IAEA, INDC(NDS)-0833, 2021). A site's number counts its element's sites in the structure's order.", "Spin–orbit coupling is left out, which can move the gradients at and beside I. In our tests it moved some heavy elements' by next to nothing, and Bi's in Bi₂Se₃ by over half.", "Our tests had no ²H, and no ¹⁴N in a molecule. Where water or a CH₃, NH₃ or NH₄ group turns, a measured coupling is an average, and can be far smaller.", "The remaining notes are on the crystal's structure and ground state.", "In a crystal of molecules, the gap in r²SCAN+rVV10 was typically 35 to 45% narrower than by G₀W₀ in our tests."], "values": {"sites": {"C1": {"Vzz_1e21_V_per_m2": -0.45, "asymmetry": 0.34}, "C2": {"Vzz_1e21_V_per_m2": -0.29, "asymmetry": 0.34}, "C3": {"Vzz_1e21_V_per_m2": 2.33, "asymmetry": 0.38}, "C4": {"Vzz_1e21_V_per_m2": -0.42, "asymmetry": 0.37}, "C5": {"Vzz_1e21_V_per_m2": -1.38, "asymmetry": 0.02}, "C6": {"Vzz_1e21_V_per_m2": 4.06, "asymmetry": 0.57}, "C7": {"Vzz_1e21_V_per_m2": 4.18, "asymmetry": 0.54}, "C8": {"Vzz_1e21_V_per_m2": 2.2, "asymmetry": 0.29}, "H1": {"Vzz_1e21_V_per_m2": 2.77, "asymmetry": 0.01, "isotope": "2H", "quadrupole_coupling_size_MHz": 0.191, "highest_NQR_line_MHz": 0.144}, "H2": {"Vzz_1e21_V_per_m2": 2.78, "asymmetry": 0.02, "isotope": "2H", "quadrupole_coupling_size_MHz": 0.192, "highest_NQR_line_MHz": 0.145}, "H3": {"Vzz_1e21_V_per_m2": 2.71, "asymmetry": 0.02, "isotope": "2H", "quadrupole_coupling_size_MHz": 0.187, "highest_NQR_line_MHz": 0.141}, "H4": {"Vzz_1e21_V_per_m2": 2.74, "asymmetry": 0.02, "isotope": "2H", "quadrupole_coupling_size_MHz": 0.189, "highest_NQR_line_MHz": 0.143}, "H5": {"Vzz_1e21_V_per_m2": 2.71, "asymmetry": 0.05, "isotope": "2H", "quadrupole_coupling_size_MHz": 0.188, "highest_NQR_line_MHz": 0.143}, "H6": {"Vzz_1e21_V_per_m2": 2.69, "asymmetry": 0.01, "isotope": "2H", "quadrupole_coupling_size_MHz": 0.186, "highest_NQR_line_MHz": 0.14}, "H7": {"Vzz_1e21_V_per_m2": 2.78, "asymmetry": 0.02, "isotope": "2H", "quadrupole_coupling_size_MHz": 0.192, "highest_NQR_line_MHz": 0.145}, "H8": {"Vzz_1e21_V_per_m2": 2.57, "asymmetry": 0.05, "isotope": "2H", "quadrupole_coupling_size_MHz": 0.177, "highest_NQR_line_MHz": 0.135}, "H9": {"Vzz_1e21_V_per_m2": 2.58, "asymmetry": 0.04, "isotope": "2H", "quadrupole_coupling_size_MHz": 0.178, "highest_NQR_line_MHz": 0.136}, "H10": {"Vzz_1e21_V_per_m2": 3.5, "asymmetry": 0.13, "isotope": "2H", "quadrupole_coupling_size_MHz": 0.242, "highest_NQR_line_MHz": 0.189}, "H11": {"Vzz_1e21_V_per_m2": 2.71, "asymmetry": 0.05, "isotope": "2H", "quadrupole_coupling_size_MHz": 0.187, "highest_NQR_line_MHz": 0.143}, "N": {"Vzz_1e21_V_per_m2": -8.63, "asymmetry": 0.18, "isotope": "14N", "quadrupole_coupling_size_MHz": 4.27, "highest_NQR_line_MHz": 3.39}, "I": {"Vzz_1e21_V_per_m2": 131, "asymmetry": 0.11, "Vzz_axis": "towards a neighbouring C", "isotope": "127I", "quadrupole_coupling_size_MHz": 2171, "highest_NQR_line_MHz": 650}, "F1": {"Vzz_1e21_V_per_m2": 28.1, "asymmetry": 0.15}, "F2": {"Vzz_1e21_V_per_m2": 28.1, "asymmetry": 0.13}}}, "structure": {"cell": {"a": 5.17, "b": 5.942, "c": 15.034, "alpha": 99.5, "beta": 96.06, "gamma": 100.29}, "sites": [["C", "2i", 0.0222, 0.0026, 0.354], ["C", "2i", 0.1307, 0.2072, 0.4325], ["C", "2i", 0.2363, 0.96, 0.295], ["C", "2i", 0.2485, 0.4223, 0.3958], ["C", "2i", 0.3173, 0.5816, 0.9426], ["C", "2i", 0.4037, 0.694, 0.0318], ["C", "2i", 0.4179, 0.3863, 0.912], ["C", "2i", 0.4538, 0.3683, 0.3342], ["H", "2i", 0.0244, 0.7558, 0.5263], ["H", "2i", 0.0526, 0.1556, 0.6209], ["H", "2i", 0.0899, 0.4795, 0.3566], ["H", "2i", 0.1444, 0.959, 0.6882], ["H", "2i", 0.1595, 0.8186, 0.237], ["H", "2i", 0.2854, 0.1605, 0.4779], ["H", "2i", 0.3404, 0.5669, 0.4515], ["H", "2i", 0.3989, 0.9086, 0.3359], ["H", "2i", 0.3756, 0.6709, 0.6246], ["H", "2i", 0.4698, 0.1401, 0.2178], ["H", "2i", 0.4718, 0.4823, 0.6961], ["N", "2i", 0.3353, 0.1711, 0.2607], ["I", "2i", 0.0426, 0.7021, 0.8561], ["F", "2i", 0.3108, 0.8816, 0.0667], ["F", "2i", 0.3505, 0.2732, 0.8252]], "relaxed_in": "r²SCAN+rVV10", "starting_structure": "a measured one from the Crystallography Open Database"}, "ground_state": {"method": "r²SCAN+rVV10", "program": "dft", "energy_above_hull_meV_per_atom": 241, "magnetic_order": "none"}, "notes_on_the_results": {"notes": ["By Löwdin's projections, I's p orbital along the axis of Vzz holds 1.00 electrons, and the two across it 1.93 each on average. These counts move charge from anions to cations, so they compare only between sites with like neighbours, and to about 0.03 electron. In our tests such counts followed large changes of a gradient, but not always those of about 10%.", "The remaining notes are on the crystal's structure and ground state.", "Its volume ends 6% smaller than in the measured structure from which it began. The calculation leaves out thermal and zero-point expansion."]}, "run_times": {"this_property": ["r²SCAN+rVV10 single point with electric field gradients (46 atoms, 112 k-points): 25 s on 16 vCPUs (AMD EPYC).", "r²SCAN+rVV10 single point (46 atoms, 112 k-points): 26 s on 16 vCPUs (AMD EPYC).", "Together these used 14 vCPU-minutes."]}}